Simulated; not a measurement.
{"formula": "BaCaGa4O8", "space_group": "Imm2", "property": "surface energy and band edges", "of": {"face": "(1 1 0)", "termination": "half a plane of Ba, with GaO at 0.78 Å beneath it as cut"}, "method": {"name": "r²SCAN on a slab, with HSE06 for the band edges that are marked so", "program": "dft", "known_error": "In our tests on ten faces, ionisation energies were on average 0.4 eV off in HSE06 and 0.8 in r²SCAN, and up to 1.1 and 1.7 too low (MgO), and seven faces' affinities 0.3 and 0.4 eV off on average, and up to 0.9 and 1.2; the surface energy is untested."}, "notes": ["The band edges are the crystal's own, and leave out the face's states in the gap.", "The cut leaves half of one plane on each side, and a face that ends in a whole plane can have very different values.", "The cut breaks 15.7 Ba–O (2.75 to 3.31 Å) and 6.3 Ga–O (1.85 Å) bonds per nm², for the two new faces together.", "The slab is bare and stoichiometric. A learned potential (PET-OMat) chose its cut and starting positions, from which r²SCAN relaxed it, with its middle held. A reconstruction may have been missed.", "The remaining notes are on the crystal's structure and ground state.", "The gap in r²SCAN is typically 20 to 30% too narrow, by our tests."], "caution": "Some of these results are doubtful; see the notes after them.", "values": {"surface_energy_J_per_m2": 1.44, "ionisation_energy_eV": 6.68, "electron_affinity_eV": 2.84, "ionisation_energy_hse06_eV": 7.44, "electron_affinity_hse06_eV": 2.52, "gap_at_face_eV": 2.79, "filled_surface_states_above_valence_top_eV": 1.05, "tensile_surface_stress_averaged_over_directions_N_per_m": -0.1, "outer_atoms_move_out_from_slab_middle_A": {"Ba": -0.17}}, "structure": {"cell": {"a": 8.235, "b": 9.185, "c": 5.159}, "sites": [["Ba", "2a", 0, 0, 0], ["Ca", "2b", 0, 0.5, 0.4207], ["Ga", "8e", 0.2084, 0.3325, 0.9495], ["O", "4c", 0.1925, 0, 0.5633], ["O", "4d", 0, 0.3262, 0.0786], ["O", "8e", 0.2047, 0.3345, 0.5918]], "relaxed_in": "r²SCAN", "starting_structure": "a measured one from the Crystallography Open Database", "slab": {"atoms": 84, "thickness_A": 18.4, "surface_cell": {"a": 5.16, "b": 12.34, "gamma": 90.0}}}, "ground_state": {"method": "r²SCAN", "program": "dft", "energy_above_hull_meV_per_atom": 0, "magnetic_order": "none"}, "notes_on_the_results": {"notes": ["Relaxing moves O atoms by up to 2.2 Å, so the values are of a face that has rearranged, and may no longer end as it was cut.", "Another cut of this face gives 1.34 J/m², as the mean of its two sides."]}, "run_times": {"this_property": ["The learned potential PET-OMat, first guess at the structure, which DFT may not use (14 atoms): 10 s on 4 vCPUs (AMD EPYC).", "The learned potential PET-OMat, screening and relaxations of candidate slabs, 4 runs (at most 128 atoms): from 86 s (1 face) to 7.4 min (12 faces) on 16 vCPUs, summing to 12 min.", "r²SCAN single point, 13 runs (cell with vacuum): from 13 s (28 atoms, 12 k-points) to 59 s (84 atoms, 8 k-points) on 16 vCPUs (AMD EPYC), summing to 6.9 min.", "r²SCAN single point, 9 runs: from 15 s (14 atoms, 54 k-points) to 48 s (56 atoms, 3 k-points, cell with vacuum) on 4 vCPUs (AMD EPYC), summing to 4.3 min.", "r²SCAN relaxation in a fixed cell, 8 runs (cell with vacuum): from 24 s (28 atoms, 12 k-points, 6 steps) to 76 s (84 atoms, 8 k-points, 6 steps) on 16 vCPUs (AMD EPYC), summing to 6.1 min.", "r²SCAN single point with band energies, 4 runs (cell with vacuum): from 57 s (42 atoms, 12 k-points, bands at 29 k-points) to 1.8 min (84 atoms, 8 k-points, bands at 18 k-points) on 16 vCPUs (AMD EPYC), summing to 5.8 min.", "r²SCAN single point with band energies, 2 runs (14 atoms, bands at 1 k-point): 11 s (32 k-points) and 13 s (45 k-points) on 4 vCPUs (AMD EPYC).", "HSE06 single point with band energies (14 atoms, 32 k-points, bands at 1 k-point): 25 s on 16 vCPUs (Intel Xeon).", "HSE06 single point, 4 runs (cell with vacuum): from 4.9 min (28 atoms, 6 k-points) to 15 min (56 atoms, 3 k-points) on 16 vCPUs (AMD EPYC), summing to 40 min.", "Together these used 19 vCPU-hours.", "These runs were for 6 cuts of its faces together."]}}